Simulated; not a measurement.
{"formula": "C4H4MnN8O2", "space_group": "P2_1/c", "property": "magnetic ground state among collinear orders", "method": {"name": "r²SCAN+rVV10", "program": "dft", "known_error": "On insulators without a U in our tests, it told rightly whether a magnet has a net moment or is an antiferromagnet in 124 of 135, missed measured ordered moments by 0.4 μB on average, and gave an order to 9 of 22 that really have none. Its competing phases and elements may have used one too. Put on one zero, their energies agreed within 0.13 meV per atom in nine of ten, but about one magnetic run in fifty ended in another state."}, "notes": ["The moments are spins alone, and a site's is that within a sphere whose radius is about 0.4 of its atom's shortest bond.", "r²SCAN makes azides too stable beside N₂. So an azide can seem stable though the real one would release energy by giving off N₂.", "Without a U, the gap in r²SCAN+rVV10 of a compound with moments on an open d shell can be several times too narrow."], "caution": "Some of these results are doubtful; see the notes after them.", "structure": {"cell": {"a": 6.268, "b": 9.947, "c": 6.425, "beta": 99.32}, "sites": [["Mn", "2a", 0, 0, 0], ["C", "4e", 0.372, 0.1101, 0.495], ["C", "4e", 0.4761, 0.0618, 0.6832], ["O", "4e", 0.2935, 0.0936, 0.1333], ["N", "4e", 0.0165, 0.6409, 0.7519], ["N", "4e", 0.097, 0.7463, 0.7926], ["N", "4e", 0.1748, 0.6482, 0.3376], ["N", "4e", 0.3961, 0.0484, 0.3125], ["H", "4e", 0.2685, 0.1973, 0.4837], ["H", "4e", 0.4606, 0.1047, 0.8346]], "relaxed_in": "r²SCAN+rVV10", "starting_structure": "a measured one from the Crystallography Open Database"}, "values": {"magnetic_order": "antiferromagnetic", "kind_of_order_is_decided_in_this_method": true, "net_moment_μB_per_formula_unit": 0.0, "site_moments_μB": {"Mn": [3.99, -3.99]}, "list_of_orders": [{"order": "the ground state's order (spins opposed in all of the Mn–Mn pairs at 5.94 Å, all at 6.25 Å and none at 6.39 Å)", "energy_meV_per_magnetic_atom": -58}, {"order": "spins opposed in all of the Mn–Mn pairs at 5.94 Å, none at 6.25 Å and none at 6.39 Å", "energy_meV_per_magnetic_atom": -43}, {"order": "spins opposed in half of the Mn–Mn pairs at 5.94 Å, none at 6.25 Å and all at 6.39 Å", "energy_meV_per_magnetic_atom": -39}, {"order": "spins opposed in half of the Mn–Mn pairs at 5.94 Å, all at 6.25 Å and none at 6.39 Å", "energy_meV_per_magnetic_atom": -39}, {"order": "parallel spins", "energy_meV_per_magnetic_atom": 0}]}, "ground_state": {"method": "r²SCAN+rVV10", "program": "dft", "energy_above_hull_meV_per_atom": 520}, "notes_on_the_results": {"notes": ["By their coarse meshes of k-points, the list's energies can be several meV off.", "Spins are opposed in all of the Mn–Mn pairs at 5.92 Å and in all at 6.27 Å. The spins form alternating (120) layers, 3.9 Å apart.", "This is the lowest state found from eight collinear starts. The list's distances and energies, per Mn, are from rougher runs with fewer k-points, on the structure relaxed from parallel spins. With the two compared states relaxed and with the full k-points, this state lies 61 meV per Mn below parallel spins. The list leaves out further states, from −22 up."]}}